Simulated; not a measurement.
{"formula": "CaAg2F4", "space_group": "Cmmm", "property": "surface energy and band edges", "of": {"face": "(2 0 1)", "termination": "F, with CaAg2F2 at 0.21 Å beneath it as cut"}, "method": {"name": "r²SCAN on a slab", "program": "dft"}, "notes": ["The cut breaks 8.2 Ag–F (2.46 Å) and 4.1 Ca–F (2.26 Å) bonds per nm², for the two new faces together.", "The slab is bare and stoichiometric. A learned potential (PET-OMat) chose its cut and starting positions, from which r²SCAN relaxed it, with its middle held.", "The remaining notes are on the crystal's structure and ground state.", "r²SCAN puts Cu's and Ag's filled d levels too high, so such a compound's gap is typically 1 to 2 eV too narrow, and can close."], "caution": "Some of these results are doubtful; see the notes after them.", "structure": {"cell": {"a": 6.664, "b": 10.002, "c": 3.592}, "sites": [["Ag", "4e", 0.25, 0.25, 0], ["Ca", "2c", 0.5, 0, 0.5], ["F", "4g", 0.293, 0, 0], ["F", "4j", 0, 0.2762, 0.5]], "relaxed_in": "r²SCAN", "starting_structure": "a calculated one from the Alexandria database", "slab": {"atoms": 56, "thickness_A": 19.5, "surface_cell": {"a": 7.0, "b": 7.0, "gamma": 91.2}}}, "values": {"surface_energy_J_per_m2": null, "ionisation_energy_eV": null, "electron_affinity_eV": null}, "ground_state": {"method": "r²SCAN", "program": "dft", "energy_above_hull_meV_per_atom": 128, "magnetic_order": "none"}, "notes_on_the_results": {"notes": ["More than 3.5 Å below the face, neighbouring atoms move 0.5 Å against each other as the slab relaxes, so it may no longer be a piece of this crystal. So its figures are unreliable, and none is given as a value."], "on_the_method": {"known_error": "None applies, since it gives no value."}}, "run_times": {"this_property": ["The learned potential PET-OMat, first guess at the structure, which DFT may not use (7 atoms): 10 s on 4 vCPUs (AMD EPYC).", "The learned potential PET-OMat, screening and relaxations of candidate slabs, 3 runs (at most 128 atoms): from 76 s (1 face) to 6.8 min (13 faces) on 16 vCPUs, summing to 10 min.", "r²SCAN relaxation in a fixed cell, 5 runs (cell with vacuum): from 27 s (42 atoms, 6 k-points, 9 steps) to 89 s (63 atoms, 6 k-points, 8 steps) on 16 vCPUs, summing to 3.9 min.", "r²SCAN single point, 5 runs (cell with vacuum): from 9 s (42 atoms, 4 k-points) to 51 s (63 atoms, 9 k-points) on 16 vCPUs, summing to 1.8 min.", "r²SCAN single point, 4 runs: from 4 s (7 atoms, 90 k-points) to 20 s (35 atoms, 9 k-points, cell with vacuum) on 4 vCPUs (AMD EPYC), summing to 35 s.", "r²SCAN single point with band energies, 2 runs (9 k-points, cell with vacuum): 22 s (56 atoms, bands at 13 k-points) and 39 s (63 atoms, bands at 17 k-points) on 16 vCPUs (AMD EPYC).", "r²SCAN single point with band energies, 2 runs (7 atoms, bands at 1 k-point): 4 s (128 k-points) and 4 s (60 k-points) on 4 vCPUs (AMD EPYC).", "HSE06 single point with band energies (7 atoms, 128 k-points, bands at 1 k-point): 12 s on 16 vCPUs (AMD EPYC).", "HSE06 single point (42 atoms, 4 k-points, cell with vacuum): 55 s on 16 vCPUs (AMD EPYC).", "Together these used 4.9 vCPU-hours.", "These runs were for 3 cuts of its faces together."]}}